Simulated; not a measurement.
{"formula": "Ce2ZrS5", "space_group": "Pnma", "property": "Bader charges", "method": {"name": "r²SCAN, with Bader's analysis of the density", "program": "our DFT code", "known_error": "In our tests on over 100 crystals, our DFT code's and VASP's mean charges of an element differed by 0.01 e in the median, and by about 0.3 e at most, in perchlorates, where our DFT code's match a calculation with all the electrons."}, "notes": ["Sites are numbered by element in the order of the structure's list, and are given only where an element's atoms differ by 0.05 e or more.", "A Bader charge is not an oxidation state: in a salt it's usually smaller, and in an alloy it also counts how the atoms share the space.", "Our own script averages the atoms' charges, and gives any maximum of the density on a bond between two like atoms of a non-metal or metalloid to those atoms.", "The remaining notes are on the crystal's structure and ground state.", "r²SCAN leaves the 4f electron of trivalent Ce at the Fermi level, which can make an insulator a metal. A partly filled 4f shell has several states in r²SCAN, and a calculation can end in one that is up to 0.1 eV per atom above the lowest.", "Beside the open 4f shell of trivalent Ce, Eu or Yb, the gap in r²SCAN usually opens at the 4f levels, and was 4 to 8 times too narrow in our tests on five oxides.", "r²SCAN can choose the wrong magnetic order, or give one to a crystal that really has none."], "caution": "The crystal's structure or ground state is in some doubt; see the notes after the results.", "values": {"mean_charges_e": {"Ce": 1.89, "Zr": 2.19, "S": -1.19}, "charges_of_unlike_sites_e": {"S1": -1.19, "S2": -1.24, "S3": -1.24, "S4": -1.16}, "mean_basin_volumes_Å3": {"Ce": 19.3, "Zr": 12.6, "S": 24.6}}, "structure": {"cell": {"a": 11.577, "b": 8.107, "c": 7.412}, "sites": [["Ce", "8d", 0.1741, 0, 0.046], ["Zr", "4c", 0.0084, 0.25, 0.5738], ["S", "4c", 0.0037, 0.25, 0.944], ["S", "4c", 0.1882, 0.25, 0.3517], ["S", "4c", 0.2924, 0.25, 0.8306], ["S", "8d", 0.0802, 0.5348, 0.6714]], "relaxed_in": "r²SCAN", "starting_structure": "a calculated one from the Materials Project"}, "ground_state": {"method": "r²SCAN", "program": "our DFT code", "energy_above_hull_meV_per_atom": 0, "magnetic_order": "ferromagnetic", "kind_of_order_is_decided_in_this_method": false}, "notes_on_the_results": {"notes": ["The remaining notes are on the crystal's structure and ground state.", "The magnetic order is undecided, since the lowest states are too close to rank with confidence."]}, "run_times": {"this_property": ["Our DFT code, r²SCAN single point with Bader charges (32 atoms, 72 k-points, spin-polarised): 15 min on 16 vCPUs (AMD EPYC)."]}}